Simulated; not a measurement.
{"formula": "Sc3Ru4In", "space_group": "R-3m", "property": "Bader charges", "method": {"name": "r²SCAN, with Bader's analysis of the density", "program": "our DFT code", "known_error": "In our tests on over 100 crystals, our DFT code's and VASP's mean charges of an element differed by 0.01 e in the median, and by about 0.3 e at most, in perchlorates, where our DFT code's match a calculation with all the electrons."}, "notes": ["Sites are numbered by element in the order of the structure's list, and are given only where an element's atoms differ by 0.05 e or more.", "A Bader charge is not an oxidation state: in a salt it's usually smaller, and in an alloy it also counts how the atoms share the space.", "Our own script averages the atoms' charges, and gives any maximum of the density on a bond between two like atoms of a non-metal or metalloid to those atoms.", "Electrons between the atoms, as in an electride, count as an atom's unless the density has a maximum there."], "values": {"mean_charges_e": {"Sc": 1.5, "Ru": -1.2, "In": 0.31}, "charges_of_unlike_sites_e": {"Ru1": -1.11, "Ru2": -1.3}, "mean_basin_volumes_Å3": {"Sc": 9.9, "Ru": 21.2, "In": 16.0}}, "structure": {"cell": {"a": 4.524, "c": 22.093}, "sites": [["Sc", "3a", 0, 0, 0], ["Sc", "6c", 0, 0, 0.2486], ["Ru", "6c", 0, 0, 0.1242], ["Ru", "6c", 0, 0, 0.3752], ["In", "3b", 0, 0, 0.5]], "relaxed_in": "r²SCAN", "starting_structure": "a calculated one from the Alexandria database"}, "ground_state": {"method": "r²SCAN", "program": "our DFT code", "energy_above_hull_meV_per_atom": 36, "magnetic_order": "none"}, "run_times": {"this_property": ["Our DFT code, r²SCAN single point with Bader charges (8 atoms, 864 k-points): 26 s on 4 vCPUs (AMD EPYC)."]}}